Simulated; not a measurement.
{"formula": "Sr2Al3Ge", "space_group": "R-3m", "property": "optical response and colour of a metal", "method": {"name": "r²SCAN", "program": "dft", "known_error": "In our tests on 21 metals, its reflectance near 633 nm missed the measured one by 4 percentage points in the median, but by 19 to 28 in copper, TiN and AuAl₂, and in an earlier test by 38 in VN."}, "notes": ["The spectrum is that of independent particles, without local fields or spin–orbit coupling. The free electrons' damping isn't calculated, but taken as 0.1 eV. The transitions between bands are smeared by 0.1 eV, and their lifetimes, which would smooth peaks and dips, are left out.", "A reflectance is a flat surface's at normal incidence, and the colour is that of its mirror reflection in daylight. They and ε are means over polarisations. The film is free-standing and has that mean ε, and the sunlight is AM1.5G. The sphere is far smaller than the wavelength, and a value for a range is a mean over photon energy.", "The lowest plasmon is taken as the first energy at which ε₁ rises through zero with an ε₂ under 2, or under 5 if that zero is sharp. The strongest peak of energy loss can lie far higher. Over 8 eV ε₁ often grazes zero, so the plasmon can be many eV wide, and another zero could have counted. Its energy hasn't been tested against measurement."], "values": {"unscreened_plasma_energy_of_free_electrons_eV": 4.44, "least_unscreened_plasma_energy_over_polarisations_eV": 4.05, "polarisation_of_plasmon_and_onset": "across c", "lowest_plasmon_eV": 12.96, "interband_onset_eV": null, "reflectance_percent": {"450 nm": 55, "550 nm": 59, "633 nm": 65, "650 nm": 66}, "permittivity_at_633_nm": {"ε1": -11, "ε2": 19}, "interband_ε2": {"0.5 eV": 45, "0.75 eV": 40, "1 eV": 48, "1.25 eV": 40, "1.5 eV": 39, "2 eV": 18, "3 eV": 13, "5 eV": 6.4}, "plasmonic_quality_−ε1/ε2_at_633_nm": 0.57, "colour_CIELAB": {"L*": 82, "a*": 2, "b*": 4, "C*": 5}, "sunlight_absorbed_by_an_opaque_piece_percent": 36, "daylight_through_a_10_nm_film_percent": 25, "width_of_hyperbolic_range_eV": 0.0, "absorption_of_a_small_sphere_in_water_um2_per_um3": {"400 to 700 nm": 17, "700 to 1350 nm": 3.8}, "mean_interband_ε2_from_800_to_2500_nm": 43}, "structure": {"cell": {"a": 5.677, "c": 14.774}, "sites": [["Sr", "6c", 0, 0, 0.3745], ["Al", "9d", 0.5, 0, 0.5], ["Ge", "3a", 0, 0, 0]], "relaxed_in": "r²SCAN", "starting_structure": "a calculated one from the Alexandria database"}, "ground_state": {"method": "r²SCAN", "program": "dft", "energy_above_hull_meV_per_atom": 109, "magnetic_order": "none"}, "notes_on_the_results": {"notes": ["The free electrons' plasma energy is 4.44 eV (4.6 across c and 4.1 along c). The plasmon is given for light polarised across c, where the crystal conducts best. With the transitions between bands, the lowest plasmon lies at 12.96 eV, where that polarisation's ε₁ rises through zero and ε₂, with the free electrons' part, is 0.20.", "Up to 8 eV, the mean ε₂ of the transitions between bands has a local peak of 48 at 1.0 eV. For light polarised across c, the ε₂ of the transitions between bands is already over 1 at 0.3 eV, the lowest energy that is looked at, so no onset is given. A clear window, in which it stays under 1 just above the plasmon, is looked for only where the plasmon lies under 5 eV.", "At 633 nm, depending on the polarisation, it reflects 62% across c and 72% along c, a contrast of 10 points.", "The absorption of a small sphere of it in water has no strong, clear peak between 0.5 and 5 eV, but rises to 77 μm² per μm³ by 5 eV. The sphere's plasmon needs ε₁ near −3.5 and a small ε₂.", "From 0.47 eV to 1.09 eV, ε₁ is negative for one polarisation and positive for another. But to count as hyperbolic it has to be larger in size than ε₂ in both, and no such range is 0.05 eV wide. Within that stretch it comes nearest at 0.72 eV, where ε is −9.7 + 37i across c and 16 + 59i along c.", "The remaining notes are on the crystal's structure and ground state.", "Another structure of this formula, one from Alexandria in space group Pmm2, lies 80 meV per atom below the crystal."]}, "run_times": {"this_property": ["r²SCAN single point with independent-particle optics (6 atoms, 432 k-points, 73 bands, k·p interpolation between the k-points): 47 s on 4 vCPUs (Intel Xeon)."]}}